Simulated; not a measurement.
{"formula": "Zr2PtGa8", "space_group": "P4/mmm", "property": "Bader charges", "method": {"name": "r²SCAN, with Bader's analysis of the density", "program": "our DFT code", "known_error": "In our tests on over 100 crystals, our DFT code's and VASP's mean charges of an element differed by 0.01 e in the median, and by about 0.3 e at most, in perchlorates, where our DFT code's match a calculation with all the electrons."}, "notes": ["Sites are numbered by element in the order of the structure's list, and are given only where an element's atoms differ by 0.05 e or more.", "A Bader charge is not an oxidation state: in a salt it's usually smaller, and in an alloy it also counts how the atoms share the space.", "Our own script averages the atoms' charges, and gives any maximum of the density on a bond between two like atoms of a non-metal or metalloid to those atoms.", "Electrons between the atoms, as in an electride, count as an atom's unless the density has a maximum there.", "The values leave out spin–orbit coupling."], "values": {"mean_charges_e": {"Zr": 1.33, "Pt": -1.4, "Ga": -0.16}, "charges_of_unlike_sites_e": {"Ga1": -0.46, "Ga2": -0.41, "Ga3": 0.12}, "mean_basin_volumes_Å3": {"Zr": 15.0, "Pt": 22.2, "Ga": 17.2}}, "structure": {"cell": {"a": 4.209, "c": 10.706}, "sites": [["Zr", "2g", 0, 0, 0.3176], ["Pt", "1a", 0, 0, 0], ["Ga", "2e", 0, 0.5, 0.5], ["Ga", "2h", 0.5, 0.5, 0.3107], ["Ga", "4i", 0, 0.5, 0.133]], "relaxed_in": "r²SCAN", "starting_structure": "a calculated one from the Alexandria database"}, "ground_state": {"method": "r²SCAN", "program": "our DFT code", "energy_above_hull_meV_per_atom": 59, "magnetic_order": "none"}, "run_times": {"this_property": ["Our DFT code, r²SCAN single point with Bader charges (11 atoms, 432 k-points): 29 s on 4 vCPUs (AMD EPYC)."]}}